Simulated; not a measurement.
{"material": "amorphous SiO₂/largely crystalline HfO₂ with an oxide layer of 75% U and 25% Al", "family": "dipole layers between amorphous silica and largely crystalline hafnia", "design": {"dopant": "U", "codopant": "Al", "share": 25}, "added_cations_1e14_per_cm2": {"Al": 1.81, "U": 5.44}, "method": "Learned potentials made this structure. NEP89 quenched the two films, and PET-MAD relaxed them, and then, with every mass set to 25 u, melted the middle of the stack at 5000 K, held it at 3200 K for 4.5 ps, cooled it to 1400 K in 9 ps and then to 100 K, and relaxed it. r²SCAN at 500 eV (PAW, Γ point, dipole correction) then relaxed it for up to 12 steps, towards 0.12 eV/Å. Atoms tagged 0 stayed where the potentials put them, and those tagged 2 moved as one body. The undoped stacks' and crystalline oxides' values were calculated beforehand in the DFT code, with the same PAW files. A threshold shift is the vacuum step of a blank, which is the same stack with a layer of HfO₂, less this stack's.", "check_against_measurements": "This method missed its check: for six elements, differences between mean shifts were 0.32 V off, where 0.25 was allowed and predicting no change gives 0.44. That supports a large change's direction, and not its size. The other quantities are unchecked. Measured with Al alone, in other stacks: +40 mV for each 10¹⁴/cm² (Suarez-Segovia et al., IEEE Electron Device Letters), and +0.12 V for 0.56 nm of its oxide (Zheng et al., IEEE Transactions on Electron Devices, 2022). No measured shift was compared for U.", "limits": "There is no silicon channel, gate metal or fixed charge, and the layer was put at the interface by hand. The potentials have no explicit long-range electrostatics. PET-MAD's energies favour large dipoles more than r²SCAN's do, so it probably exaggerates differences between layers. The slab's free faces can set its gap. The melt's height is fixed by an assumed volume for each oxide, which the added thickness mostly repeats.", "note": "This is one small glass. Its step scatters from glass to glass by 0.6 to 1.2 V, depending on the layer, so only the mean of many is a prediction. A state's shares are as the DFT code divides it among the atoms, and another division would give other shares.", "zero_of_the_shifts": "The blank only adds HfO₂ to HfO₂, which should shift nothing, yet its vacuum step lies 0.26 ± 0.05 V from that of the stack with no layer, for an unknown cause. So the zero of these shifts is unsure by about that much, and those from the blank were mostly more negative than the measured ones. This layer's mean shift is negative from the blank and positive from the stack with no layer, so the calculation doesn't show which way it moves a threshold.", "threshold_shift_of_all_cells_V": {"mean": -0.113, "standard_error": 0.063, "cells": 118, "mean_from_the_stack_with_no_layer": 0.161}, "r2SCAN": {"vacuum_step_hafnia_less_silica_eV": -1.402, "slab_gap_eV": 1.655, "highest_filled_state_shares": {"O": 0.76, "Si": 0.01, "Hf": 0.01, "Al": 0.0, "U": 0.22}, "lowest_empty_state_shares": {"O": 0.12, "Si": 0.0, "Hf": 0.0, "Al": 0.0, "U": 0.88}, "threshold_shift_V": 0.628, "largest_force_left_eV_per_angstrom": 0.213, "dopants": {"Al": {"effective_coordination_number": 3.92, "oxygen_bond_angstrom": 1.772, "share_of_its_oxygens_on_Si": 0.57, "share_of_its_oxygens_on_Hf": 0.14}, "U": {"effective_coordination_number": 4.05, "oxygen_bond_angstrom": 1.989, "share_of_its_oxygens_on_Si": 0.26, "share_of_its_oxygens_on_Hf": 0.41}}, "Si_O_Si_bridges": 41, "oxygens_on_one_Si": 14, "O_O_bonds": 0}, "structure_from_the_learned_potentials": {"cell_angstrom": [10.5, 10.5, 30.0], "elements": "O O O O O O Si O O O O Si O Si O O O O O O Si Si O O O Si O O Si Si O O Si O O O Si Si O O O Si O Si O Si O O O O O Si Si Si O O Si Si O Si O Si O Si O O O Si O O O Si O O O Hf O O O Hf Hf Hf O O O Hf Hf O O O O O O O O O O O Hf O O Hf O Hf O Hf O O Hf Hf O O Hf O O Hf Hf Hf O O O O O Hf Hf Hf O O O O O O Hf O O O Hf Hf O O Hf Hf O O O Al O U O O O O U O O O O Al O O O O O O U U O O O O O U U", "tags": "10001101011011010100010001101011110100110100101110011000110110110010001012112222121121221212222111111221211221212112211222212111121221121112221211111111111111111111111111111", "positions_angstrom": [[0.595, 6.233, 17.317], [0.661, 9.747, 8.09], [6.392, 0.08, 5.825], [7.056, 6.276, 7.715], [9.043, 1.796, 11.972], [6.57, 4.71, 9.763], [3.548, 4.322, 8.336], [9.488, 6.884, 19.147], [1.014, 5.761, 5.467], [2.078, 8.791, 10.104], [7.052, 7.486, 13.937], [2.032, 4.522, 5.766], [3.204, 7.025, 11.507], [6.106, 9.465, 9.763], [0.21, 8.219, 5.972], [8.946, 2.088, 9.409], [8.786, 9.761, 6.814], [3.493, 5.421, 9.492], [6.623, 9.384, 8.239], [3.448, 2.837, 8.984], [7.683, 5.137, 8.645], [3.494, 8.483, 10.871], [4.848, 4.446, 7.367], [6.923, 8.059, 5.889], [3.56, 4.6, 5.114], [10.227, 6.471, 9.443], [7.568, 2.894, 14.088], [0.083, 6.417, 7.878], [1.55, 10.125, 9.374], [8.781, 2.547, 7.839], [7.451, 9.252, 10.665], [4.874, 8.4, 9.986], [4.842, 2.924, 17.507], [3.129, 1.943, 11.759], [0.452, 0.403, 5.711], [0.658, 2.931, 10.934], [10.4, 6.648, 6.268], [6.131, 1.59, 6.392], [2.546, 4.532, 11.789], [9.479, 7.522, 15.116], [1.228, 3.154, 5.317], [1.925, 3.06, 11.945], [7.602, 1.926, 6.951], [0.953, 1.858, 6.278], [9.618, 7.895, 9.947], [5.069, 4.354, 5.76], [8.969, 5.492, 9.606], [5.511, 0.386, 10.232], [8.022, 4.268, 11.899], [2.431, 1.623, 6.887], [10.278, 2.245, 7.332], [10.015, 1.799, 10.632], [7.803, 2.772, 12.496], [3.51, 1.493, 8.079], [5.62, 2.829, 5.44], [5.017, 1.381, 7.546], [8.42, 8.019, 11.049], [6.88, 5.269, 11.302], [8.871, 6.285, 5.782], [2.538, 5.763, 10.762], [0.507, 0.518, 10.284], [7.275, 6.494, 6.123], [3.426, 2.755, 16.752], [8.506, 8.137, 13.966], [2.263, 4.556, 7.378], [8.531, 4.134, 7.707], [6.343, 2.266, 11.94], [10.399, 9.663, 6.644], [6.222, 5.468, 5.368], [3.064, 0.186, 8.889], [9.225, 0.714, 16.477], [7.186, 9.444, 6.704], [3.608, 6.874, 16.853], [4.074, 10.218, 24.874], [8.982, 9.63, 19.816], [9.099, 2.546, 20.631], [9.311, 2.571, 22.872], [7.571, 7.778, 24.828], [7.576, 10.22, 24.877], [5.822, 3.819, 24.456], [0.533, 0.033, 19.474], [7.573, 1.16, 23.351], [6.069, 7.92, 16.473], [5.464, 6.706, 19.077], [4.072, 2.525, 24.823], [0.597, 5.57, 19.328], [4.077, 6.405, 23.35], [9.324, 0.041, 23.063], [7.801, 5.804, 17.114], [4.071, 4.968, 24.882], [7.406, 3.71, 20.521], [2.317, 2.565, 22.871], [0.577, 4.965, 24.886], [9.319, 7.819, 22.871], [5.826, 0.042, 23.059], [4.87, 4.466, 18.075], [6.063, 10.251, 13.215], [0.616, 6.618, 21.178], [2.488, 2.521, 20.706], [7.544, 7.219, 21.181], [10.11, 4.1, 20.057], [5.826, 9.07, 24.449], [5.82, 2.568, 22.868], [3.931, 5.334, 19.683], [7.572, 4.97, 24.886], [5.957, 2.458, 20.678], [1.504, 2.892, 13.508], [0.567, 2.523, 24.827], [9.321, 3.82, 24.461], [5.75, 7.971, 20.612], [5.825, 5.289, 23.066], [7.16, 1.629, 18.799], [7.574, 6.408, 23.356], [4.328, 3.809, 20.868], [4.541, 7.823, 14.245], [2.327, 9.067, 24.449], [0.578, 6.402, 23.354], [9.262, 7.067, 17.07], [4.08, 6.652, 21.254], [2.333, 7.814, 22.864], [7.566, 2.526, 24.829], [4.081, 7.776, 24.822], [9.325, 5.293, 23.074], [2.342, 8.069, 20.815], [4.073, 1.156, 23.349], [9.394, 7.971, 20.794], [2.393, 6.75, 19.247], [0.608, 1.526, 21.188], [8.236, 8.858, 17.457], [0.582, 7.773, 24.821], [4.068, 1.273, 21.18], [2.325, 5.287, 23.064], [9.324, 9.071, 24.454], [7.508, 1.251, 21.31], [0.644, 9.199, 21.023], [0.575, 10.214, 24.88], [5.872, 6.075, 17.071], [3.992, 10.444, 19.138], [2.287, 9.265, 19.138], [2.322, 0.039, 23.06], [0.573, 1.155, 23.354], [2.323, 3.818, 24.456], [2.246, 1.206, 19.212], [5.826, 7.817, 22.864], [8.431, 9.705, 14.419], [5.665, 6.436, 13.78], [6.27, 0.069, 16.276], [4.87, 0.841, 12.202], [6.02, 9.619, 19.341], [5.674, 5.413, 12.364], [7.401, 6.782, 11.105], [4.803, 1.932, 18.802], [10.258, 10.464, 15.13], [5.719, 5.243, 15.127], [2.203, 4.198, 19.538], [0.393, 9.21, 17.588], [1.359, 1.308, 15.842], [6.117, 3.482, 14.868], [3.691, 9.64, 11.975], [1.712, 8.802, 15.451], [6.064, 2.864, 16.492], [4.061, 9.158, 20.816], [3.873, 9.695, 17.224], [3.864, 0.333, 14.407], [2.864, 2.078, 14.895], [5.268, 9.322, 15.27], [9.162, 8.119, 12.481], [0.626, 10.339, 13.579], [4.545, 2.854, 14.145], [1.016, 6.027, 10.286], [9.65, 1.41, 19.018], [2.144, 8.084, 17.144], [7.77, 0.023, 18.183]]}, "structure_after_r2SCAN": {"cell_angstrom": [10.5, 10.5, 30.0], "elements": "O O O O O O Si O O O O Si O Si O O O O O O Si Si O O O Si O O Si Si O O Si O O O Si Si O O O Si O Si O Si O O O O O Si Si Si O O Si Si O Si O Si O Si O O O Si O O O Si O O O Hf O O O Hf Hf Hf O O O Hf Hf O O O O O O O O O O O Hf O O Hf O Hf O Hf O O Hf Hf O O Hf O O Hf Hf Hf O O O O O Hf Hf Hf O O O O O O Hf O O O Hf Hf O O Hf Hf O O O Al O U O O O O U O O O O Al O O O O O O U U O O O O O U U", "tags": "10001101011011010100010001101011110100110100101110011000110110110010001012112222121121221212222111111221211221212112211222212111121221121112221211111111111111111111111111111", "positions_angstrom": [[0.831, 5.924, 17.338], [0.661, 9.747, 8.09], [6.392, 0.08, 5.825], [7.056, 6.276, 7.715], [9.053, 1.708, 11.959], [6.579, 4.714, 9.777], [3.548, 4.322, 8.336], [9.777, 6.758, 19.177], [1.014, 5.761, 5.467], [2.1, 8.789, 10.114], [7.196, 7.426, 14.046], [2.032, 4.522, 5.766], [3.201, 6.989, 11.514], [6.111, 9.41, 9.762], [0.21, 8.219, 5.972], [8.971, 2.095, 9.415], [8.786, 9.761, 6.814], [3.505, 5.438, 9.475], [6.623, 9.384, 8.239], [3.448, 2.837, 8.984], [7.683, 5.137, 8.645], [3.507, 8.433, 10.863], [4.848, 4.446, 7.367], [6.923, 8.059, 5.889], [3.56, 4.6, 5.114], [10.238, 6.447, 9.442], [7.632, 2.854, 14.086], [0.083, 6.417, 7.878], [1.56, 10.113, 9.366], [8.781, 2.547, 7.839], [7.446, 9.184, 10.663], [4.874, 8.346, 9.961], [4.978, 2.775, 17.541], [3.056, 1.854, 12.065], [0.452, 0.403, 5.711], [0.666, 2.888, 11.024], [10.4, 6.648, 6.268], [6.131, 1.59, 6.392], [2.609, 4.466, 11.737], [9.675, 7.518, 15.113], [1.228, 3.154, 5.317], [1.917, 3.054, 12.039], [7.602, 1.926, 6.951], [0.953, 1.858, 6.278], [9.644, 7.87, 9.966], [5.069, 4.354, 5.76], [8.973, 5.478, 9.606], [5.498, 0.314, 10.303], [8.059, 4.168, 11.862], [2.431, 1.623, 6.887], [10.278, 2.245, 7.332], [10.03, 1.769, 10.637], [7.848, 2.691, 12.502], [3.51, 1.493, 8.079], [5.62, 2.829, 5.44], [5.017, 1.381, 7.546], [8.451, 7.988, 11.07], [6.932, 5.216, 11.323], [8.871, 6.285, 5.782], [2.548, 5.727, 10.753], [0.526, 0.504, 10.28], [7.275, 6.494, 6.123], [3.55, 2.654, 16.78], [8.621, 8.137, 14.002], [2.263, 4.556, 7.378], [8.531, 4.134, 7.707], [6.377, 2.152, 11.982], [10.399, 9.663, 6.644], [6.222, 5.468, 5.368], [3.064, 0.186, 8.889], [9.615, 0.33, 16.744], [7.186, 9.444, 6.704], [3.866, 6.546, 16.938], [4.281, 10.077, 24.964], [9.286, 9.446, 19.839], [9.238, 2.494, 20.773], [9.518, 2.43, 22.962], [7.777, 7.637, 24.918], [7.783, 10.08, 24.966], [6.028, 3.678, 24.546], [0.696, 0.023, 19.826], [7.78, 1.019, 23.441], [6.188, 7.792, 16.528], [5.682, 6.586, 19.158], [4.279, 2.384, 24.913], [0.823, 5.39, 19.38], [4.284, 6.264, 23.44], [9.53, -0.1, 23.152], [8.028, 5.704, 17.161], [4.278, 4.827, 24.972], [7.55, 3.56, 20.558], [2.524, 2.424, 22.961], [0.784, 4.824, 24.976], [9.525, 7.678, 22.961], [6.032, -0.099, 23.149], [5.102, 4.296, 18.16], [6.148, 10.14, 13.258], [0.835, 6.465, 21.241], [2.753, 2.428, 20.82], [7.747, 7.105, 21.23], [10.346, 3.982, 20.221], [6.033, 8.929, 24.538], [6.026, 2.427, 22.958], [4.166, 5.203, 19.752], [7.778, 4.829, 24.976], [6.141, 2.243, 20.72], [1.524, 3.052, 13.63], [0.774, 2.382, 24.917], [9.527, 3.679, 24.551], [5.938, 7.847, 20.693], [6.032, 5.148, 23.156], [7.31, 1.457, 18.799], [7.78, 6.267, 23.446], [4.557, 3.655, 20.922], [4.701, 7.722, 14.292], [2.534, 8.926, 24.539], [0.784, 6.261, 23.444], [9.561, 6.919, 17.096], [4.274, 6.52, 21.327], [2.54, 7.673, 22.954], [7.773, 2.386, 24.919], [4.287, 7.635, 24.912], [9.532, 5.152, 23.164], [2.478, 7.932, 20.888], [4.28, 1.015, 23.439], [9.611, 7.791, 20.864], [2.606, 6.616, 19.289], [0.829, 1.406, 21.325], [8.36, 8.633, 17.593], [0.789, 7.632, 24.91], [4.291, 1.137, 21.272], [2.532, 5.146, 23.154], [9.531, 8.93, 24.544], [7.71, 1.104, 21.38], [0.823, 9.069, 21.263], [0.782, 10.073, 24.969], [6.109, 5.94, 17.164], [4.096, 10.282, 19.172], [2.243, 9.141, 19.163], [2.528, -0.102, 23.15], [0.779, 1.014, 23.443], [2.53, 3.678, 24.546], [2.436, 1.09, 19.358], [6.033, 7.676, 22.954], [8.611, 9.671, 14.533], [5.834, 6.347, 13.858], [6.408, -0.074, 16.351], [4.924, 0.739, 12.277], [6.22, 9.517, 19.465], [5.762, 5.351, 12.431], [7.466, 6.73, 11.187], [4.938, 1.751, 18.818], [10.587, 9.937, 15.359], [5.914, 5.164, 15.206], [2.44, 4.072, 19.638], [0.498, 8.608, 17.274], [1.543, 1.177, 15.732], [6.224, 3.414, 14.923], [3.765, 9.561, 12.0], [2.211, 8.577, 15.494], [6.178, 2.698, 16.5], [4.181, 9.007, 20.796], [4.051, 9.407, 17.356], [4.051, 0.326, 14.485], [2.944, 2.089, 14.861], [5.43, 9.204, 15.324], [9.196, 8.138, 12.491], [0.734, 9.955, 13.702], [4.605, 2.903, 14.182], [1.021, 5.982, 10.292], [9.776, 1.304, 19.224], [2.41, 7.763, 17.209], [7.974, -0.164, 18.281]]}, "run_times": ["melt and quench of 2 cells with the learned potential PET-MAD, 64 runs (173 atoms): 2,999 to 6,741 s each on 4 vCPUs (AMD EPYC, Intel Xeon).", "r²SCAN relaxation, 126 runs (173 atoms): 633 to 6,068 s each on 16 vCPUs (AMD EPYC, Intel Xeon).", "HSE06 single point, 4 runs (173 atoms): 687 to 966 s each on 16 vCPUs (AMD EPYC, Intel Xeon)."]}